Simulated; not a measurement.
{"formula": "TaSi2", "space_group": "P6_222", "property": "lattice thermal conductivity", "of": {"temperature_K": 300}, "method": {"name": "the phonons' Boltzmann equation with three-phonon, four-phonon and isotope scattering but none by electrons, and wave-like tunnelling between branches, on forces from r²SCAN", "program": "The DFT code, phono3py 4.13 and FourPhonon 1.3, with our own scripts for the force constants", "known_error": "In our test on six metals, against the lattice's part in published calculations that have the electrons' scattering, three came within 15% and three were about 2 to 4 times too high, and four carbides and nitrides that we checked for their high values were 4 to 9 times too high."}, "notes": ["The conductivity is a mean over directions, for the perfect lattice as it is at 0 K, whether or not that survives to this temperature.", "The force constants were fitted to the forces in 100 randomly displaced supercells, without the long-range forces of Born charges, which need a gap.", "In r²SCAN the crystal has no gap, or one of under 0.1 eV. Heat that electrons carry, which is most of a good metal's, is left out, and so is their scattering of phonons. In our test, InAs, InSb and black phosphorus, whose calculated gaps are under 0.1 eV, came within 13% of their measured conductivities. Cu, TiC and θ-TaN came within 15% of the lattice's part in published calculations that have that scattering, but W was 4 times as high. Al was about 2 to 3.5 times as high as published even without it.", "The strongest bonds set the cubic forces' share, which says little of a loosely held atom.", "The carriers' medians are weighted by the heat that each mode carries, and that of the free path needn't be the product of the other two. These medians follow whichever modes still carry the heat, so more scattering can raise them.", "Branches are counted from the lowest at each wavevector.", "The phonons' mesh has 1,089 wavevectors, and a listed mode's share of the heat is that of all its equivalent wavevectors together. The modes nearest Γ also stand for the longer waves that the mesh misses, so their shares, and those of the lowest frequencies, depend on the mesh.", "Tunnelling between branches is in the conductivity, and is left out of the shares of the heat and of the medians. Tunnelling isn't calculated again for any figure in grains, with one isotope or without four-phonon scattering.", "The grains' walls are taken to scatter every phonon.", "The heat capacity and the diffusivity too are the vibrations' alone.", "The supercells' electrons are smeared by 0.2 eV, which weakens any anomaly that comes from the Fermi surface.", "Wavevectors q are in the reciprocal axes of the conventional cell.", "The values leave out spin–orbit coupling."], "caution": "Some of these results are doubtful; see the notes after them.", "structure": {"cell": {"a": 4.78, "c": 6.555}, "sites": [["Ta", "3c", 0.5, 0, 0], ["Si", "6i", 0.1583, 0.3166, 0]], "relaxed_in": "r²SCAN", "starting_structure": "a calculated one from the Materials Project"}, "values": {"conductivity_W_per_m_K": 19, "conductivity_by_axis_W_per_m_K": {"a": 17, "b": 17, "c": 23}, "isotopically_pure_conductivity_W_per_m_K": 19, "conductivity_in_100_nm_grains_W_per_m_K": 8.3, "lattice_thermal_diffusivity_mm2_per_s": 7.6, "isochoric_heat_capacity_MJ_per_m3_K": 2.5, "heat_carriers": {"median_free_path_nm": 160, "median_speed_km_per_s": 3.8, "median_lifetime_ps": 35, "percent_of_heat_capacity_that_carries_half_the_heat": 0.68}, "frequency_below_which_heat_is_carried_cm-1": {"50%": 72, "90%": 134}, "percent_of_heat_by_frequency_cm-1": {"0 to 50": 25, "50 to 75": 25, "75 to 100": 23, "100 to 125": 14, "125 to 150": 6, "150 to 175": 1, "175 to 200": 0, "200 to 225": 1, "over 225": 4}, "percent_of_heat_by_branch": {"1": 28, "2": 27, "3": 31, "4": 5, "5": 2, "6": 0, "7 to 27": 7}, "modes_that_carry_the_most_heat": [{"branch": 3, "at": "q = (1/11, 0, 1/9)", "equivalent_wavevectors": 12, "frequency_cm-1": 60, "speed_km_per_s": 6.1, "lifetime_ps": 80, "percent_of_heat": 8.8}, {"branch": 3, "at": "q = (1/11, 0, 0)", "equivalent_wavevectors": 6, "frequency_cm-1": 47, "speed_km_per_s": 6.2, "lifetime_ps": 57, "percent_of_heat": 4.0}, {"branch": 1, "at": "q = (1/11, 0, 0)", "equivalent_wavevectors": 6, "frequency_cm-1": 29, "speed_km_per_s": 4.0, "lifetime_ps": 120, "percent_of_heat": 3.6}, {"branch": 3, "at": "q = (0, 0, 1/9)", "equivalent_wavevectors": 2, "frequency_cm-1": 41, "speed_km_per_s": 7.0, "lifetime_ps": 130, "percent_of_heat": 3.1}, {"branch": 2, "at": "q = (1/11, 0, 1/9)", "equivalent_wavevectors": 12, "frequency_cm-1": 39, "speed_km_per_s": 4.1, "lifetime_ps": 60, "percent_of_heat": 3.0}, {"branch": 3, "at": "q = (1/11, 0, 2/9)", "equivalent_wavevectors": 12, "frequency_cm-1": 88, "speed_km_per_s": 5.8, "lifetime_ps": 37, "percent_of_heat": 2.8}, {"branch": 1, "at": "q = (1/11, 0, 1/9)", "equivalent_wavevectors": 12, "frequency_cm-1": 37, "speed_km_per_s": 3.9, "lifetime_ps": 60, "percent_of_heat": 2.7}, {"branch": 3, "at": "q = (1/11, 1/11, 1/9)", "equivalent_wavevectors": 12, "frequency_cm-1": 85, "speed_km_per_s": 5.4, "lifetime_ps": 35, "percent_of_heat": 2.4}], "heat_capacity_weighted_anharmonic_linewidth_percent_of_frequency": 0.54, "cubic_forces_at_classical_thermal_displacements_percent_of_harmonic": 13, "four_phonon_percent_of_heat_carrying_phonons_scattering": 2, "tunnelling_percent_of_conductivity": 1}, "measured": ["Measured: thermal conductivity 21.8 W/(m K) (298 K).", "Measured: thermal conductivity 0.38 W/(cm K) (hexagonal)."], "ground_state": {"method": "r²SCAN", "program": "dft", "energy_above_hull_meV_per_atom": 0, "magnetic_order": "none"}, "notes_on_the_results": {"notes": ["Its phonons live so long that scattering by electrons, which is left out, may well dominate. So the conductivity may be several times too high, and fall too fast with temperature.", "The conductivity would be 2% higher without four-phonon scattering, and unchanged in the relaxation-time approximation.", "Our own correction for the longest sound waves, which phono3py's mesh samples poorly, gives 13% of the conductivity.", "A separate calculation of its harmonic spectrum, by frozen waves, found no imaginary mode at its own wavevectors."]}, "run_times": {"this_property": ["Drawing of randomly displaced supercells: 2 s on 4 vCPUs (Intel Xeon).", "r²SCAN single point, 100 runs: from 6 s (27 atoms, 45 k-points) to 56 s (45 atoms, 84 k-points) on 16 vCPUs, summing to 31 min.", "r²SCAN single point, 4 runs (27 atoms, 3×3×3 k-mesh): 22 to 33 s each on 4 vCPUs, summing to 1.9 min.", "phono3py and FourPhonon, phonon Boltzmann transport with three-phonon scattering and randomly sampled four-phonon processes, after a fit of force constants to given forces (9 atoms, 1,089 three-phonon q-points): 2.3 min on 16 vCPUs (Intel Xeon).", "Together these used 9.0 vCPU-hours."]}}